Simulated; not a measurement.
{"material": "amorphous W₆₇Si₃₃", "nominal_atomic_percent": {"Si": 33.0, "W": 67.0}, "how_its_cells_were_made": "The learned potential PET-MAD-S 1.6 cooled 6 melts of about 100 atoms (starting temperature 2800 to 3300 K) at 31 to 36 K/ps, with its pressure corrected to DFT's, to 45% of their starting temperature, and then to 300 K in a few ps. VASP, in r²SCAN at one k-point, without spin, then relaxed each glass's atoms and volume at 0 K. So fast a quench leaves more disorder than a real glass has, and the composition may really crystallise or unmix.", "cell": "Number 3 of 6. One cell's values scatter about the glass's.", "atoms_in_the_cell": {"Si": 33, "W": 67}, "structure": {"method": "A learned potential's quench, relaxed in r²SCAN by VASP.", "cubic_cell_side_angstrom": 11.459, "positions_angstrom": {"Si": [[7.97, 0.22, 3.4], [5.12, 10.18, 6.22], [7.53, 4.08, 4.44], [4.08, 4.84, 8.6], [2.03, 9.79, 0.54], [4.24, 1.07, 2.75], [2.48, 0.44, 7.35], [8.73, 4.83, 1.63], [5.88, 6.01, 4.71], [3.45, 8.67, 3.03], [1.33, 0.47, 4.95], [9.66, 7.93, 5.98], [10.59, 0.76, 2.85], [1.3, 3.45, 5.55], [7.06, 10.07, 1.68], [9.96, 10.87, 5.17], [8.47, 8.03, 1.35], [8.07, 1.32, 10.96], [3.01, 6.96, 7.9], [8.42, 9.85, 10.06], [5.74, 1.54, 6.88], [11.22, 3.09, 2.56], [0.51, 1.99, 10.22], [2.35, 5.61, 1.16], [6.51, 5.74, 10.03], [10.67, 6.92, 3.24], [11.14, 9.78, 2.18], [1.96, 7.27, 4.42], [11.3, 6.93, 10.79], [5.13, 2.21, 11.09], [9.71, 0.95, 7.16], [11.25, 9.19, 8.7], [3.58, 3.6, 1.96]], "W": [[10.11, 2.47, 0.37], [4.36, 7.95, 5.23], [10.36, 3.96, 6.93], [4.44, 4.7, 11.3], [5.67, 10.53, 3.85], [3.82, 7.63, 0.66], [11.46, 6.04, 5.6], [0.63, 2.14, 7.78], [1.26, 7.74, 1.88], [9.93, 4.59, 4.01], [1.43, 4.85, 7.81], [8.05, 6.52, 3.46], [5.55, 6.68, 7.26], [3.93, 6.07, 3.03], [1.79, 8.3, 9.94], [6.15, 9.68, 8.38], [11.2, 5.33, 1.22], [10.45, 6.63, 8.26], [4.66, 7.27, 9.7], [3.92, 3.43, 4.41], [2.9, 2.79, 9.76], [7.79, 7.66, 8.63], [7.5, 0.57, 8.56], [8.3, 4.88, 8.63], [3.18, 5.46, 5.87], [8.7, 9.23, 3.58], [9.04, 9.8, 7.62], [6.4, 1.12, 1.56], [7.52, 11.23, 5.88], [1.58, 11.14, 9.66], [6.28, 1.92, 4.32], [11.03, 9.41, 11.19], [10.32, 0.1, 9.66], [7.13, 8.4, 5.64], [5.77, 4.18, 6.55], [0.52, 0.44, 0.79], [3.9, 0.82, 5.23], [6.05, 3.94, 2.46], [6.1, 3.13, 8.91], [0.06, 8.94, 4.45], [8.28, 5.8, 6.18], [5.96, 8.05, 2.79], [10.76, 1.89, 4.98], [11.07, 4.45, 9.81], [4.57, 10.21, 1.42], [3.18, 0.78, 0.34], [6.54, 8.45, 11.16], [4.01, 9.83, 10.39], [1.47, 3.33, 0.62], [1.93, 1.99, 3.07], [7.99, 2.72, 6.55], [9.27, 2.57, 9.16], [6.47, 6.12, 1.1], [2.04, 5.7, 10.18], [3.33, 2.81, 7.1], [6.23, 11.13, 10.79], [4.49, 0.65, 8.95], [0.27, 10.85, 6.93], [1.52, 4.86, 3.42], [8.9, 6.32, 11.0], [9.2, 11.18, 1.08], [8.65, 2.49, 2.61], [7.26, 3.64, 11.41], [2.1, 10.73, 2.84], [2.59, 9.84, 5.36], [3.36, 9.52, 7.91], [1.07, 7.98, 6.93]]}}, "density": {"method": "The volume that VASP's r²SCAN gave after the learned potential's quench.", "known_error": "Against 31 measured amorphous metals it was 3% high on average, and its root-mean-square error in a change was 9%.", "g_per_cm3": 14.6}, "resistivity": {"method": "Calculated by the Kubo–Greenwood formula, in r²SCAN without spin, by our plane-wave PAW DFT code, at 500 eV on a shifted 3×3×3 mesh. The formula's delta function is broadened to a half-width of 0.1 eV at 1/e of its height. The conductivity is averaged over the axes. The structure is VASP's relaxed one, with no thermal motion, so the temperature enters only by the Fermi function. Spin–orbit coupling, localisation beyond the cell, and a real sample's impurities, voids and surfaces are left out.", "known_error": "It narrowly missed our bar on 93 measured amorphous metals with under 40% of Mn, Fe and Co. It was about 10% low on average, and the root-mean-square error of the logarithm was 26% (32% among films), against 53% for one constant. By a split made afterwards, the 71 that are based on transition metals give 21% against 28%, with 83% of clearly different pairs in the right order, where our bar is 85%. All ten that measure over 300 µΩ cm came out at 0.4 to 0.7 of that. Only one of the 93 held nitrogen, and none was a boride or phosphide of an early transition metal.", "cautions": ["Some of these results are doubtful; see the notes after them."], "at_300_k_microohm_cm": 189.0, "at_other_broadenings_microohm_cm": {"0.05 eV": 206.0, "0.2 eV": 173.0, "0.4 eV": 160.0}, "notes_on_the_results": {"cautions": ["In this cell, the program found no broadening at which the conductivity is level at 300 K.", "Among the checked alloys that were calculated at 100 to 200 µΩ cm, one constant did as well as this method (22%), so a small difference from another such alloy may not be real."]}}, "density_of_states": {"method": "Our sums over the same levels, in r²SCAN without spin, by our plane-wave PAW DFT code, each broadened by exp(−x²/s²) with s = 0.15 eV, and counting both spins.", "known_error": "It wasn't checked against measurements. A measured Sommerfeld coefficient is larger than the bare one, by the electrons' coupling to vibrations and spins.", "at_the_fermi_level_per_ev_and_atom": 0.53}, "run_times": ["r²SCAN ground state and Kubo–Greenwood sums in our DFT code (100 atoms): 193 s on 16 vCPUs (AMD EPYC)."]}